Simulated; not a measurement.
{"formula": "YFeAl11", "space_group": "C2/m", "property": "magnetic moments under pressure", "method": {"name": "r²SCAN, from cells of slightly less and more volume with the shape and atoms relaxed, at 0 K", "program": "dft", "known_error": "In our tests of r²SCAN on three strongly magnetic metals, the net moment's fall with pressure was within 12% of the measured one in two of them, but three times too small in YFe₂, and in 29 crystals whose d ln m/d ln V was 1 or more, another meta-GGA found no magnetic order in half, and typically differed by a factor of two in the rest."}, "notes": ["The remaining notes are on the crystal's structure and ground state.", "r²SCAN puts the magnetic metals Cr, Fe and Co too low in energy beside many of their compounds, so one that has been made can seem unstable, most of all where that element is among its competing phases.", "r²SCAN can give a metal moments that are too large, or that the real one lacks, and can choose the wrong order."], "structure": {"cell": {"a": 5.133, "b": 12.556, "c": 7.049, "beta": 110.1}, "sites": [["Y", "2a", 0, 0, 0], ["Fe", "2d", 0, 0.5, 0.5], ["Al", "2c", 0, 0, 0.5], ["Al", "4e", 0.25, 0.25, 0], ["Al", "8j", 0.1065, 0.3925, 0.2284], ["Al", "8j", 0.1909, 0.1727, 0.3604]], "relaxed_in": "r²SCAN", "starting_structure": "a calculated one from the Alexandria database"}, "values": {"log_moment_slope_with_log_volume": 3.56, "hydrostatic_bulk_modulus_GPa": 89.2}, "ground_state": {"method": "r²SCAN", "program": "dft", "energy_above_hull_meV_per_atom": 59, "magnetic_order": "antiferromagnetic"}, "notes_on_the_results": {"notes": ["With 2% less and more volume (steps of 0.02 in ln V), and the shape and atoms relaxed, in the same magnetic order, the pressure changes by +1.86 and −1.71 GPa, which is a bulk modulus of 89.2 GPa. Each 1% of volume changes a by 0.29%, b by 0.25% and c by 0.44%, and the angles too.", "The integral of the spin density's size, which is 0.20 μB per atom, changes by −7.57% when squeezed and by +6.65% when stretched, so d ln m/d ln V is 3.56."]}, "run_times": {"this_property": ["r²SCAN relaxation in a fixed cell, 9 runs (26 atoms, 216 k-points, spin-polarised): from 55 s (2 steps) to 3.8 min (3 steps) on 16 vCPUs, summing to 19 min."]}}